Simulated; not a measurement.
{"formula": "Tb4Fe3B6", "space_group": "C2/m", "property": "magnetic ground state among collinear orders", "method": {"name": "r²SCAN", "program": "our DFT code", "known_error": "On metals of V to Ni other than oxides and halides in our tests, it told rightly whether a magnet has a net moment or is an antiferromagnet in 82 of 96, made strong magnets' net moments 14% too large on average, and gave moments to 13 of 22 that have no magnetic order. Its competing phases and elements may have used one too. Put on one zero, their energies agreed within 0.13 meV per atom in nine of ten, but about one magnetic run in fifty ended in another state."}, "notes": ["The moments are spins alone, and a site's is that within a sphere whose radius is about 0.4 of its atom's shortest bond.", "A label such as Tb2 counts that element's sites, in the structure's order.", "Tb is calculated as trivalent, with its 4f electrons held in the core, so their moment and levels are left out. Its PAW file is pslibrary's, regenerated with an added f projector that was set by agreement with VASP.", "r²SCAN puts the magnetic metals Cr, Fe and Co too low in energy beside many of their compounds, so one that has been made can seem unstable, most of all where that element is among its competing phases.", "r²SCAN can give a metal moments that are too large, or that the real one lacks, and can choose the wrong order."], "caution": "Some of these results are doubtful; see the notes after them.", "structure": {"cell": {"a": 9.282, "b": 5.335, "c": 7.558, "beta": 105.34}, "sites": [["Tb", "4i", 0.2253, 0, 0.77], ["Tb", "4i", 0.4433, 0, 0.2313], ["Fe", "2a", 0, 0, 0], ["Fe", "4i", 0.1277, 0, 0.3322], ["B", "4h", 0, 0.1678, 0.5], ["B", "8j", 0.1668, 0.3339, 0.5012]], "relaxed_in": "r²SCAN", "starting_structure": "a calculated one from the Materials Project"}, "values": {"magnetic_order_without_4f_moments": "antiferromagnetic", "kind_of_order_is_decided_in_this_method": true, "net_moment_without_4f_moments_μB_per_formula_unit": 0.0, "site_moments_without_4f_moments_μB": {"Tb2": [0.08, -0.08], "Fe1": [3.01, -3.01], "Fe2": [1.85, -1.85]}, "list_of_orders": [{"order": "the ground state's order (spins opposed in none of the Fe–Fe pairs at 2.50 Å and 1/3 at 3.90 Å)", "energy_meV_per_magnetic_atom": -32}, {"order": "spins opposed in none of the Fe–Fe pairs at 2.50 Å and 2/3 at 3.90 Å", "energy_meV_per_magnetic_atom": -28}, {"order": "spins opposed in none of the Fe–Fe pairs at 2.50 Å and all at 3.90 Å", "energy_meV_per_magnetic_atom": -6.8}, {"order": "spins opposed in half of the Fe–Fe pairs at 2.50 Å and all at 3.90 Å", "energy_meV_per_magnetic_atom": -1.8}, {"order": "parallel spins", "energy_meV_per_magnetic_atom": 0}, {"order": "spins opposed in all of the Fe–Fe pairs at 2.50 Å and all at 3.90 Å", "energy_meV_per_magnetic_atom": 35}]}, "ground_state": {"method": "r²SCAN", "program": "our DFT code", "energy_above_hull_meV_per_atom": 70}, "notes_on_the_results": {"notes": ["By their coarse meshes of k-points, the list's energies can be several meV off.", "The crystal's relaxation began in space group R-3m with 13 atoms in the primitive cell, and didn't keep that symmetry.", "Spins are parallel out to 2.48 Å, and opposed in all of the Fe2–Fe2 pairs at 3.90 Å and in none at 3.96 Å.", "This is the lowest state found from 15 collinear starts. The list's distances and energies, per Fe, are from rougher runs with fewer k-points, on the structure to which parallel spins first relaxed. With the two compared states relaxed and with the full k-points, this state lies 53 meV per Fe below parallel spins. The list leaves out further states, from +56 up.", "Parallel spins gain 14.9 meV per Fe by a distortion that changes the crystal's symmetry, to which an opposed order led, and the comparison allows for that."]}}